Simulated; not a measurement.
{"formula": "Hf2Ni2InBi", "space_group": "I-42d", "property": "Bader charges", "method": {"name": "r²SCAN, with Bader's analysis of the density", "program": "our DFT code", "known_error": "In our tests on over 100 crystals, our DFT code's and VASP's mean charges of an element differed by 0.01 e in the median, and by about 0.3 e at most, in perchlorates, where our DFT code's match a calculation with all the electrons."}, "notes": ["A Bader charge is not an oxidation state: in a salt it's usually smaller, and in an alloy it also counts how the atoms share the space.", "Our own script averages the atoms' charges, and gives any maximum of the density on a bond between two like atoms of a non-metal or metalloid to those atoms.", "The values leave out spin–orbit coupling.", "The remaining notes are on the crystal's structure and ground state.", "Without spin–orbit coupling, the gap in r²SCAN of a compound of Pb, Bi or Po can be far wider than the real one, as it is in PbTe and Bi₂Te₃."], "values": {"mean_charges_e": {"Hf": 1.56, "Ni": -1.16, "In": -0.27, "Bi": -0.54}, "mean_basin_volumes_Å3": {"Hf": 15.6, "Ni": 17.5, "In": 22.5, "Bi": 27.1}}, "structure": {"cell": {"a": 6.136, "c": 12.3}, "sites": [["Hf", "8c", 0, 0, 0.2438], ["Ni", "8d", 0.2511, 0.25, 0.125], ["In", "4a", 0, 0, 0], ["Bi", "4b", 0, 0, 0.5]], "relaxed_in": "r²SCAN", "starting_structure": "a calculated one from the Open Quantum Materials Database"}, "ground_state": {"method": "r²SCAN", "program": "our DFT code", "energy_above_hull_meV_per_atom": 0, "magnetic_order": "none"}, "run_times": {"this_property": ["Our DFT code, r²SCAN single point with Bader charges (12 atoms, 200 k-points): 53 s on 4 vCPUs (AMD EPYC)."]}}